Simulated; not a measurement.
{"formula": "ScRu2Al2", "space_group": "P4/mbm", "property": "relaxed structure and formation energy", "method": {"name": "r²SCAN", "program": "dft", "known_error": "On alloys and other crystals with few anions or none in our tests, it missed measured formation enthalpies by 0.05 eV per atom and volumes by 1.5% on average. Its competing phases and elements may have used any of our builds. Put on one zero, their energies agreed within 0.13 meV per atom in nine of ten, but about one magnetic run in fifty ended in another state."}, "notes": ["A learned potential took the relaxation's first steps, and DFT finished it. No distortion of lower symmetry was looked for, except any that an order of spins or orbitals brings, so the crystal may be unstable against one.", "The hull is built from a list of measured and predicted phases of these elements, in the same method. Most of those were relaxed by a learned potential and then loosely by DFT, which in a few left the potential's cell as it was.", "In our tests the cohesive energies of 22 transition metals missed by 0.4 eV per atom on average, and a compound carries its elements' errors in proportion.", "The states at the Fermi level are averaged over about 0.1 eV.", "The formation energy is relative to hcp Sc (ferromagnetic in r²SCAN, unlike the real metal; the moments lower that metal by about 40 meV per Sc atom), hcp Ru and fcc Al.", "Our list of phases has no other structure of this formula, so none was compared."], "structure": {"cell": {"a": 7.061, "c": 3.068}, "sites": [["Sc", "2a", 0, 0, 0], ["Ru", "4g", 0.1545, 0.6545, 0], ["Al", "4h", 0.3598, 0.8598, 0.5]], "relaxed_in": "r²SCAN", "before_relaxation": {"source": "a calculated one from the Alexandria database", "space_group": "P4/mbm", "cell": {"a": 7.107, "c": 3.087}, "sites": [["Sc", "2a", 0, 0, 0], ["Ru", "4g", 0.1536, 0.6536, 0], ["Al", "4h", 0.3585, 0.8585, 0.5]]}}, "values": {"formation_energy_eV_per_atom": -0.621, "energy_above_hull_meV_per_atom": 86, "cohesive_energy_eV_per_atom": 5.38, "band_gap_eV": 0.0, "states_at_fermi_level_per_eV_per_atom": 0.34, "unenhanced_sommerfeld_coefficient_mJ_per_K2_per_mol_of_atoms": 0.8, "density_g_per_cm3": 6.54, "volume_Å3_per_atom": 15.3, "magnetic_order": "none", "dimensions_of_bonding": 3, "is_polar": false, "nearest_neighbours_Å": {"Ru–Al": 2.56, "Sc–Ru": 2.67}, "neighbours": {"Sc": "4 Ru at 2.67 Å, 2 Sc at 3.07 Å and 8 Al at 3.13 Å", "Ru": "6 Al (2 at 2.56 and 4 at 2.59 Å), 2 Sc at 2.67 Å and 3 Ru (2 at 3.07 and 1 at 3.09 Å)", "Al": "6 Ru (2 at 2.56 and 4 at 2.59 Å), 3 Al (1 at 2.80 and 2 at 3.07 Å) and 4 Sc at 3.13 Å"}, "lowest_mixture_of_other_formulas": [{"formula": "Ru2Al3", "space_group": "I4/mmm", "share_of_atoms": 0.583, "formation_energy_eV_per_atom": -0.766, "structure_is_from": "the Materials Project"}, {"formula": "Sc6Ru5Al", "space_group": "Immm", "share_of_atoms": 0.367, "formation_energy_eV_per_atom": -0.613, "structure_is_from": "Alexandria"}, {"formula": "Sc6Ru5Al7", "space_group": "P6_3/mcm", "share_of_atoms": 0.05, "formation_energy_eV_per_atom": -0.714, "structure_is_by_analogy": true}], "energy_above_that_mixture_meV_per_atom": 86}, "notes_on_the_results": {"notes": ["No lower state came from starting with parallel spins."]}, "run_times": {"relaxation_and_ground_state": ["The learned potential PET-MAD, first guess at the structure, which DFT may not use (10 atoms): 11 s on 4 vCPUs (Intel Xeon).", "r²SCAN single point, 5 runs (10 atoms): from 13 s (216 k-points, light settings) to 26 s (216 k-points, spin-polarised, light settings) on 4 vCPUs (Intel Xeon), summing to 96 s.", "r²SCAN relaxation (10 atoms, 252 k-points, 5 steps): 17 s on 4 vCPUs (Intel Xeon).", "r²SCAN single point with band energies (10 atoms, 288 k-points, bands at 168 k-points): 13 s on 16 vCPUs (Intel Xeon).", "Together these used 12 vCPU-minutes."]}}